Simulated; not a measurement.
{"formula": "La3Au2Zn2Si4", "space_group": "Immm", "property": "optical response and colour of a metal", "method": {"name": "r²SCAN", "program": "dft", "known_error": "In our tests on 21 metals, its reflectance near 633 nm missed the measured one by 4 percentage points in the median, but by 19 to 28 in copper, TiN and AuAl₂, and in an earlier test by 38 in VN."}, "notes": ["The spectrum is that of independent particles, without local fields or spin–orbit coupling. The free electrons' damping isn't calculated, but taken as 0.1 eV. The transitions between bands are smeared by 0.1 eV, and their lifetimes, which would smooth peaks and dips, are left out.", "A reflectance is a flat surface's at normal incidence, and the colour is that of its mirror reflection in daylight. They and ε are means over polarisations. The film is free-standing and has that mean ε, and the sunlight is AM1.5G. The sphere is far smaller than the wavelength, and a value for a range is a mean over photon energy.", "r²SCAN misplaces the f levels of La, so the transitions from or to them are unreliable.", "The lowest plasmon is taken as the first energy at which ε₁ rises through zero with an ε₂ under 2, or under 5 if that zero is sharp. The strongest peak of energy loss can lie far higher. Over 8 eV ε₁ often grazes zero, so the plasmon can be many eV wide, and another zero could have counted. Its energy hasn't been tested against measurement."], "values": {"unscreened_plasma_energy_of_free_electrons_eV": 2.91, "least_unscreened_plasma_energy_over_polarisations_eV": 1.96, "polarisation_of_plasmon_and_onset": "along a", "lowest_plasmon_eV": 13.83, "interband_onset_eV": null, "reflectance_percent": {"450 nm": 50, "550 nm": 52, "633 nm": 50, "650 nm": 50}, "permittivity_at_633_nm": {"ε1": 7.2, "ε2": 21}, "interband_ε2": {"0.5 eV": 30, "0.75 eV": 30, "1 eV": 22, "1.25 eV": 22, "1.5 eV": 20, "2 eV": 21, "3 eV": 15, "5 eV": 8.8}, "colour_CIELAB": {"L*": 77, "a*": -1, "b*": 1, "C*": 2}, "sunlight_absorbed_by_an_opaque_piece_percent": 49, "daylight_through_a_10_nm_film_percent": 22, "width_of_hyperbolic_range_eV": 0.0, "absorption_of_a_small_sphere_in_water_um2_per_um3": {"400 to 700 nm": 13, "700 to 1350 nm": 5.2}, "mean_interband_ε2_from_800_to_2500_nm": 24}, "structure": {"cell": {"a": 4.306, "b": 4.311, "c": 25.045}, "sites": [["La", "2a", 0, 0, 0], ["La", "4j", 0.5, 0, 0.3513], ["Au", "4j", 0.5, 0, 0.096], ["Zn", "4i", 0, 0, 0.2498], ["Si", "4i", 0, 0, 0.4522], ["Si", "4j", 0.5, 0, 0.1948]], "relaxed_in": "r²SCAN", "starting_structure": "a calculated one from the Open Quantum Materials Database"}, "ground_state": {"method": "r²SCAN", "program": "dft", "energy_above_hull_meV_per_atom": 3, "magnetic_order": "none"}, "notes_on_the_results": {"notes": ["The free electrons' plasma energy is 2.91 eV (3.4 along a, 3.2 along b and 2.0 along c). The plasmon is given for light polarised along a, where the crystal conducts best. That polarisation's ε₁ first rises through zero at 0.89 eV, but with an ε₂ of 14 that is too damped to count as a plasmon. The lowest zero that is sharp, or has little loss, is the plasmon at 13.83 eV.", "For light polarised along a, the ε₂ of the transitions between bands is already over 1 at 0.3 eV, the lowest energy that is looked at, so no onset is given. A clear window, in which it stays under 1 just above the plasmon, is looked for only where the plasmon lies under 5 eV.", "At 633 nm, depending on the polarisation, it reflects 48% along a, 47% along b and 56% along c, a contrast of 9 points.", "The absorption of a small sphere of it in water has no strong, clear peak between 0.5 and 5 eV, but rises to 60 μm² per μm³ by 5 eV. The sphere's plasmon needs ε₁ near −3.5 and a small ε₂.", "From 2.36 eV to 3.89 eV, ε₁ is negative for one polarisation and positive for another, and that is the widest of several such stretches. But to count as hyperbolic it has to be larger in size than ε₂ in both, and no such range is 0.05 eV wide. Within that stretch it comes nearest at 2.76 eV, where ε is 3.3 + 15i along a, 2.8 + 19i along b and −2.0 + 16i along c."]}, "run_times": {"this_property": ["r²SCAN single point with independent-particle optics (11 atoms, 256 k-points, 128-point k-mesh for the optics, 159 bands, k·p interpolation between the k-points): 2.0 min on 4 vCPUs (AMD EPYC)."]}}